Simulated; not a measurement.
{"formula": "KMoOCl4", "space_group": "P2_1/c", "property": "refractive index and optical absorption", "method": {"name": "r²SCAN+U+rVV10 by independent particles, moved to HSE06's gap, without excitons, local fields, phonons or spin–orbit coupling", "program": "dft", "known_error": "We have no test on magnets, and in our tests on 54 other crystals with direct gaps over 1.2 eV, it missed the refractive index measured below the gap by 3% on average."}, "notes": ["In a magnet one shift for all transitions is crude, and those within an ion's own shell, which colour many such crystals, are missing.", "The onsets share the error of HSE06's gap. In our one test on a magnet of a 4d or 5d metal HSE06's gap was about 2 eV wider than the measured one, and in 44 magnetic insulators of 3d metals it missed by 0.7 eV on average.", "Coordinates of k are in the reciprocal axes of the conventional cell.", "The remaining notes are on the crystal's structure and ground state.", "r²SCAN+U+rVV10 can choose the wrong magnetic order, or give one to a crystal that really has none.", "A U can give moments to a compound with one d electron that really has none, as it does the metal SrVO₃, and VO₂, whose ions really pair."], "caution": "The crystal's structure or ground state is in some doubt; see the notes after the results.", "values": {"refractive_index_at_long_wavelengths": 1.93, "electronic_permittivity": 3.74, "refractive_index_at_589_nm": 2.01, "refractive_index_at_589_nm_by_polarisation": {"at 19° from a": 1.97, "along b": 2.01, "at 22° from c": 2.05}, "birefringence_at_long_wavelengths": 0.049, "birefringence_at_589_nm": 0.077, "abbe_number": 15, "onset_of_direct_absorption_at_1_per_μm_eV": 3.09, "onset_above_band_gap_eV": 0.13, "onset_of_direct_absorption_at_10_per_μm_eV": 3.8, "direct_absorption_at_589_nm_per_μm": 0, "efficiency_of_an_ideal_solar_cell_0.5_μm_thick_by_direct_absorption_percent": 2.8}, "structure": {"cell": {"a": 6.546, "b": 9.015, "c": 22.897, "beta": 92.59}, "sites": [["K", "4e", 0.1747, 0.2147, 0.034], ["K", "4e", 0.2469, 0.0098, 0.2643], ["Mo", "4e", 0.222, 0.6079, 0.1193], ["Mo", "4e", 0.286, 0.0197, 0.863], ["O", "4e", -0.0012, 0.5349, 0.135], ["O", "4e", 0.5071, 0.543, 0.3407], ["Cl", "4e", 0.0486, 0.672, 0.339], ["Cl", "4e", 0.1158, 0.6422, 0.5953], ["Cl", "4e", 0.1615, 0.1477, 0.7788], ["Cl", "4e", 0.2387, 0.5665, 0.0179], ["Cl", "4e", 0.2849, 0.5744, 0.4596], ["Cl", "4e", 0.3431, 0.6939, 0.2122], ["Cl", "4e", 0.3776, 0.2535, 0.9072], ["Cl", "4e", 0.4406, 0.1008, 0.6328]], "relaxed_in": "r²SCAN+U+rVV10 (U = 2.7 eV on Mo)", "starting_structure": "a calculated one from the Materials Project"}, "ground_state": {"method": "r²SCAN+U+rVV10", "program": "dft", "energy_above_hull_meV_per_atom": 0, "magnetic_order": "antiferromagnetic", "kind_of_order_is_decided_in_this_method": false}, "notes_on_the_results": {"notes": ["Every transition is moved up by 0.21 eV, which makes the least direct gap 2.96 eV, as in HSE06. That is also its band gap.", "The transition across r²SCAN+U+rVV10's least direct gap, at the zone-boundary point k = (0, 0.5, 0), is forbidden or nearly so: its Kane energy 2|p|²/m is under 0.01 eV. The first transition at that point whose mean Kane energy is 1 eV or more lies 1.18 eV higher.", "Some polarisation reaches 1 per μm at 3.06 eV, and each has done so by 3.36 eV. But they don't all reach it at once until 3.58 eV.", "Up to 10 eV, the mean ε₂, smoothed by 0.1 eV, has peaks of 3.2 at 4.4 eV, 3.0 at 5.6 eV, 4.8 at 7.0 eV and 2.9 at 7.9 eV.", "Sunlight (AM1.5G) offers 2.1 mA/cm² above the band gap of 2.96 eV, of which a film 500 nm thick on a mirror, with no reflection at its front, absorbs 1.2. With only the radiative loss of a perfect absorber with that gap, a film's efficiency would be 2.8%.", "The remaining notes are on the crystal's structure and ground state.", "The magnetic order is undecided, since the lowest states are too close to rank with confidence.", "The gap depends on the order: in r²SCAN+U+rVV10 and on the same k-points, another state, with a net moment of 0.5 μB per formula unit, has a gap that is 0.08 eV narrower.", "The gap in r²SCAN+U+rVV10 may be too narrow, but a U on Mo or W can also open a gap in a crystal that is really a metal."]}, "run_times": {"this_property": ["HSE06 single point with band energies, 2 runs (56 atoms, 6 k-points, bands at 1 k-point, spin-polarised): 93 s to 1.9 min each on 32 vCPUs (AMD EPYC).", "PBEsol+U single point, 2 runs (56 atoms, 4 k-points, spin-polarised): 41 to 44 s each on 4 vCPUs.", "PBEsol+U search for the lowest filling of the orbitals (56 atoms, 4 k-points, spin-polarised, light settings): 2.2 min on 4 vCPUs (AMD EPYC).", "r²SCAN+U+rVV10 single point with independent-particle optics (56 atoms, 36 k-points, 514 bands, k·p interpolation between the k-points, spin-polarised): 6.7 min on 16 vCPUs (AMD EPYC).", "r²SCAN+U+rVV10 single point with independent-particle optics (56 atoms, 36 k-points, 1 k-point for the optics, 149 empty bands, spin-polarised): 12 min on 16 vCPUs (AMD EPYC).", "Together these used 7.0 vCPU-hours."]}}